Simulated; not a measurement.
{"formula": "Tm2Mn12P7", "space_group": "P-6", "property": "electric field gradients and quadrupole couplings", "method": {"name": "r²SCAN", "program": "our DFT code", "known_error": "In our tests on 74 crystals, none a known magnet or with a U, 83 quadrupole couplings lay typically 10% from the measured ones, but small ones can be far off, and in four salts with nearly degenerate d orbitals Fe's Mössbauer splittings were mostly 1.6 to 3 times too large."}, "notes": ["The gradients are for atoms at rest. Vzz is the tensor's principal value of largest size. A coupling is the size of eQVzz/h, for the isotope's tabulated quadrupole moment Q (Stone, IAEA, INDC(NDS)-0833, 2021). A site's number counts its element's sites in the structure's order.", "In our tests on five metals of lanthanides with 4f in the core, each relaxed in both codes, our DFT code's and VASP's gradients at atoms other than the lanthanide and Pt differed by up to a quarter, and small ones and their asymmetries by more.", "Any hyperfine field from the 4f moments of Tm is left out.", "The remaining notes are on the crystal's structure and ground state.", "Tm is calculated as trivalent, with its 4f electrons held in the core, so their moment and levels are left out. Its PAW file is pslibrary's, regenerated with an added f projector that was set by agreement with VASP.", "r²SCAN can give a metal moments that are too large, or that the real one lacks, and can choose the wrong order.", "r²SCAN's large moments on Mn made several metals' volumes over 5% too large in our tests."], "caution": "Some of these results are doubtful; see the notes after them.", "structure": {"cell": {"a": 9.599, "c": 3.645}, "sites": [["Tm", "1a", 0, 0, 0], ["Tm", "1d", "1/3", "2/3", 0.5], ["Mn", "3j", 0.0991, 0.3822, 0], ["Mn", "3j", 0.391, 0.2183, 0], ["Mn", "3k", 0.0518, 0.7652, 0.5], ["Mn", "3k", 0.5345, 0.1038, 0.5], ["P", "1e", "2/3", "1/3", 0], ["P", "3j", 0.0849, 0.6208, 0], ["P", "3k", 0.2465, 0.0443, 0.5]], "relaxed_in": "r²SCAN", "starting_structure": "a calculated one from the Materials Project"}, "values": {"sites": {"Tm1": {"Vzz_1e21_V_per_m2": null}, "Tm2": {"Vzz_1e21_V_per_m2": null}, "Mn1": {"Vzz_1e21_V_per_m2": 1.85, "asymmetry": 0.15, "Vzz_axis": "at right angles to c", "isotope": "55Mn", "quadrupole_coupling_size_MHz": 14.8, "highest_NQR_line_MHz": 4.42}, "Mn2": {"Vzz_1e21_V_per_m2": 2.02, "asymmetry": 0.91, "Vzz_axis": "at right angles to c", "isotope": "55Mn", "quadrupole_coupling_size_MHz": 16.1, "highest_NQR_line_MHz": 4.34}, "Mn3": {"Vzz_1e21_V_per_m2": 3.45, "asymmetry": 0.17, "Vzz_axis": "at right angles to c", "isotope": "55Mn", "quadrupole_coupling_size_MHz": 27.5, "highest_NQR_line_MHz": 8.22}, "Mn4": {"Vzz_1e21_V_per_m2": 1.33, "asymmetry": 0.7, "Vzz_axis": "at right angles to c", "isotope": "55Mn", "quadrupole_coupling_size_MHz": 10.6, "highest_NQR_line_MHz": 2.94}, "P1": {"Vzz_1e21_V_per_m2": 3.49, "asymmetry": 0.11}, "P2": {"Vzz_1e21_V_per_m2": 1.55, "asymmetry": 0.39}, "P3": {"Vzz_1e21_V_per_m2": 1.61, "asymmetry": 0.56}}}, "ground_state": {"method": "r²SCAN", "program": "our DFT code", "energy_above_hull_meV_per_atom": 0, "magnetic_order_without_4f_moments": "antiferromagnetic"}, "notes_on_the_results": {"notes": ["In 10²¹ V/m², Vzz comes out as −1.31 (asymmetry 0.10) at Tm1 and +0.46 (asymmetry 0.15) at Tm2. That isn't given as a value, since the 4f electrons are frozen as a round shell, which leaves out their own gradient.", "By Löwdin's projections, Mn1's d orbitals hold 5.86 electrons, and dxy + dx²−y² − (dxz + dyz)/2 − dz² is +0.14, with z along the axis of Vzz; Mn2's d orbitals hold 5.88 electrons, and dxy + dx²−y² − (dxz + dyz)/2 − dz² is +0.13, with z along the axis of Vzz; Mn3's d orbitals hold 5.92 electrons, and dxy + dx²−y² − (dxz + dyz)/2 − dz² is +0.16, with z along the axis of Vzz. These counts move charge from anions to cations, so they compare only between sites with like neighbours, and to about 0.03 electron. A positive imbalance makes Vzz more positive, but uneven p orbitals, which aren't counted, often outweigh it.", "At P1, P2 and P3, a coarser mesh of k-points may change the gradient by up to a quarter, or by 0.04 × 10²¹ V/m² where it is small.", "The gradients are those of the magnetic state, whose order, uneven filling of the orbitals or slight distortion can give a site a gradient or an asymmetry that the structure's symmetry forbids. Where it makes a site's atoms differ, the largest is given. Vzz runs from −1.79 to +1.85 at Mn1, from −1.55 to +2.02 at Mn2, from +1.49 to +3.45 at Mn3, from −1.27 to +1.33 at Mn4, from −0.82 to +1.55 at P2 and from −1.30 to +1.61 at P3. An NQR line leaves out the hyperfine field of that order, which would split it.", "Where the asymmetry is near 1, Vzz's sign and axis say little.", "The remaining notes are on the crystal's structure and ground state.", "A non-collinear magnetic order, of which none was calculated, is likely to be lower.", "In its magnetic order, a distortion strains the crystal by up to 0.3% and shifts atoms by up to 0.04 Å, which is averaged out in the structure that is given."]}, "run_times": {"this_property": ["Our DFT code, r²SCAN single point with electric field gradients, 2 runs (42 atoms, spin-polarised): 5.3 min (96 k-points) and 13 min (168 k-points) on 16 vCPUs (AMD EPYC).", "Our DFT code, r²SCAN single point (42 atoms, 160 k-points, spin-polarised): 12 min on 16 vCPUs (AMD EPYC).", "Together these used 8.2 vCPU-hours."]}}